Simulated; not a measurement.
{"formula": "Te3Se", "space_group": "P4/mmm", "property": "orbital make-up of the electronic states", "method": {"name": "r²SCAN+rVV10, with Löwdin's projections of the states", "program": "our DFT code", "known_error": "In our tests on 61 crystals, our DFT code and VASP agreed within 0.05 eV on a centre and 1 point on a share nine times in ten, but another choice of orbitals often changes a share by 10 to 60% of itself, and typically moves a centre by 0.1 eV, or by 0.3 for an early metal's d and 0.7 for a metal's p."}, "notes": ["Our DFT code projects the states on free atoms' orbitals, made orthogonal by Löwdin's method, and our own script averages over energy, so counts and shares are approximate.", "A shell's centre is the mean energy of the middle 80% of its filled states, over all its element's atoms, and its marks are the means around their 10% and 90% points. Its count includes its share of the bonds, so a formally empty shell has one too.", "Energies are from the Fermi level, and states are counted down to −17 eV. A shell may have gaps between its marks, so its centre is a mean and needn't be a level. Weight in a distant band can pull a mark far out, and the centre too.", "Densities of states are of both spins, and are converged to about 5%, except beside narrow peaks and in dips. Those at the Fermi level are averaged over about 0.1 eV, so beside a steep edge they take in its tail.", "The rest of the states lies in shells that aren't named, such as most elements' outer s, or in no orbital, as between the atoms.", "These states are calculated without spin–orbit coupling, which would split Se 4p and Te 5p."], "structure": {"cell": {"a": 4.363, "c": 6.178}, "sites": [["Te", "1a", 0, 0, 0], ["Te", "1b", 0, 0, 0.5], ["Te", "1c", 0.5, 0.5, 0], ["Se", "1d", 0.5, 0.5, 0.5]], "relaxed_in": "r²SCAN+rVV10", "starting_structure": "a calculated one from the Alexandria database"}, "values": {"filled_shells": {"Te 5s": {"electrons_per_atom": 1.9, "centre_eV": -11.67, "lower_mark_eV": -13.7, "upper_mark_eV": -6.6}, "Te 5p": {"electrons_per_atom": 3.9, "centre_eV": -3.52, "lower_mark_eV": -7.3, "upper_mark_eV": -0.7}, "Se 4p": {"electrons_per_atom": 4.2, "centre_eV": -3.41, "lower_mark_eV": -6.1, "upper_mark_eV": -0.9}}, "states_at_the_fermi_level_per_eV_per_atom": 0.52, "mean_states_per_eV_per_atom_in_ranges_from_the_fermi_level": {"−1.5 to 0 eV": 0.58, "−0.3 to 0 eV": 0.55, "0 to 0.3 eV": 0.56, "0 to 1.5 eV": 0.61}, "shares_at_the_fermi_level_percent": {"Te 5p": 70, "Se 4p": 22, "Te 5s": 4, "the rest": 4}, "states_at_the_fermi_level_per_eV_per_atom_of_its_element": {"Te 5s": 0.029, "Te 5p": 0.49, "Se 4p": 0.46}}, "ground_state": {"method": "r²SCAN+rVV10", "program": "our DFT code", "energy_above_hull_meV_per_atom": 128, "magnetic_order": "none"}, "notes_on_the_results": {"notes": ["Within 1.5 eV of the Fermi level the density of states, per eV and atom and averaged over about 0.1 eV, is highest (0.72) at −1.35 eV. Within 1.5 eV of the Fermi level it is lowest (0.52) at the Fermi level."]}, "run_times": {"this_property": ["Our DFT code, r²SCAN+rVV10 single point with density of states (4 atoms, 384 k-points, 2,475-point k-mesh for the density of states): 27 s on 4 vCPUs (Intel Xeon)."]}}